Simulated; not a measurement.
{"formula": "ScRhTe", "space_group": "F-43m", "property": "Seebeck coefficient against doping and temperature", "of": {"carriers": "holes"}, "method": {"name": "Boltzmann equation at a constant relaxation time, on r²SCAN's bands with spin–orbit coupling", "program": "The DFT code and BoltzTraP2 26.3.1", "known_error": "In our tests on 18 doped crystals with gaps under 1 eV in r²SCAN, it missed 76 measured coefficients by 24 μV/K in the median, and nine in ten by under 100."}, "notes": ["BoltzTraP2 interpolated the bands from 144 k-points that symmetry leaves distinct, and misses further points near the edges by about 1 meV.", "Each mass is that of one parabolic band with as many holes and the same conductivity or Seebeck coefficient. Those are of the holes alone, and count the undoped crystal's own among them.", "While one sign of carrier conducts, the coefficient depends on how the relaxation time changes with energy, and not on its length. The second set of values has scattering in proportion to the density of states, which in doped crystals missed measurements by more, nearly always falling short, and sometimes had the wrong sign.", "Doping only moves the Fermi level in the static crystal's bands, which is crude at 10²¹ per cm³. Phonon drag and polarons are left out, and whether the crystal can be so doped or so heated isn't calculated."], "caution": "Some of these results are doubtful; see the notes after them.", "values": {"net_doping_per_cm3": [1e+18, 1e+19, 1e+20, 1e+21], "seebeck_coefficient_microvolt_per_K": {"300 K": [416, 227, 90, 33], "600 K": [526, 334, 164, 64], "900 K": [263, 391, 223, 94]}, "seebeck_coefficient_with_scattering_by_density_of_states_microvolt_per_K": {"300 K": [348, 163, 39, 11], "600 K": [448, 254, 91, 21], "900 K": [409, 313, 138, 33]}, "conductivity_over_relaxation_time_1e18_per_ohm_m_s": {"300 K": [0.089, 0.86, 7.3, 53], "600 K": [0.076, 0.75, 6.8, 52], "900 K": [0.17, 0.68, 6.3, 50]}, "undoped_seebeck_coefficient_microvolt_per_K": {"600 K": 134, "900 K": 108}, "undoped_seebeck_coefficient_with_scattering_by_density_of_states_microvolt_per_K": {"600 K": 580, "900 K": 397}, "undoped_conductivity_over_relaxation_time_1e18_per_ohm_m_s": {"600 K": 0.0064, "900 K": 0.14}, "undoped_carriers_of_each_sign_per_cm3": {"600 K": 5.2e+16, "900 K": 1.4e+18}, "fermi_level_below_the_valence_band_top_eV": {"300 K": [-0.06, 0.01, 0.12, 0.4], "600 K": [-0.18, -0.06, 0.09, 0.39], "900 K": [-0.28, -0.15, 0.05, 0.37]}, "conductivity_mass_in_electron_masses": {"300 K": [0.32, 0.33, 0.39, 0.54], "600 K": [0.37, 0.38, 0.42, 0.55], "900 K": [0.42, 0.42, 0.45, 0.56]}, "seebeck_mass_in_electron_masses": {"300 K": [0.55, 0.56, 0.68, 1.1], "600 K": [0.66, 0.67, 0.75, 1.1], "900 K": [0.77, 0.78, 0.84, 1.1]}, "highest_power_factor_over_relaxation_time_1e10_W_per_m_K2_s": {"300 K": 5.9, "600 K": 22, "900 K": 44}, "doping_at_that_power_factor_per_cm3": {"300 K": 7e+20, "600 K": 6e+20, "900 K": 8e+20}, "seebeck_coefficient_at_that_power_factor_microvolt_per_K": {"300 K": 40, "600 K": 79, "900 K": 102}, "with_a_coefficient_of_at_least_100_microvolt_per_K": {"highest_power_factor_over_relaxation_time_1e10_W_per_m_K2_s": {"300 K": 5.8, "600 K": 21}, "doping_at_that_power_factor_per_cm3": {"300 K": 8e+19, "600 K": 4e+20}, "seebeck_coefficient_at_that_power_factor_microvolt_per_K": {"300 K": 100, "600 K": 100}}, "gap_of_these_bands_eV": 0.77}, "structure": {"cell": {"a": 6.276}, "sites": [["Sc", "4a", 0, 0, 0], ["Rh", "4c", 0.25, 0.25, 0.25], ["Te", "4b", 0.5, 0.5, 0.5]], "relaxed_in": "r²SCAN", "starting_structure": "a calculated one from the Materials Project"}, "ground_state": {"method": "r²SCAN", "program": "dft", "energy_above_hull_meV_per_atom": 0, "magnetic_order": "none"}, "notes_on_the_results": {"notes": ["The undoped crystal's own electrons and holes change the coefficient by 10 μV/K or more up to 10¹⁹ per cm³ at 900 K, and the second set's often at heavier doping and lower temperature too. Those values hang on the gap, and on giving electrons and holes the same relaxation time. r²SCAN usually makes a gap too narrow. HSE06 gives these bands a gap of 0.91 eV.", "The bands have a gap of 0.77 eV, against a gap of 0.84 eV without spin–orbit coupling.", "Within 0.3 eV of their top, the valence bands have maxima at Γ (one valley, shared by 2 bands) and at Γ (one valley, 0.24 eV lower).", "The undoped values hang on the gap, and the coefficient above all on the assumption that electrons and holes have the same relaxation time. At 600 K they hold only for a perfect crystal, since a real one's defects can outnumber so few carriers. At 300 K the gap is too wide for the sums to give them.", "The highest power factor is sought among the dopings of 10¹⁷ to 10²¹ per cm³ that give the coefficient the carriers' own sign, and leave the Fermi level within 0.5 eV of the gap. At 300 and 600 K its coefficient is under 100 μV/K in size, so the carriers' own conduction of heat would leave a poor thermoelectric.", "The remaining notes are on the crystal's structure and ground state.", "Without spin–orbit coupling, a narrow gap in r²SCAN of a compound of Sb, Te, Hg or Tl can be too wide as well as too narrow."]}, "run_times": {"this_property": ["r²SCAN+SOC single point with band energies, 4 runs (3 atoms, 7×7×7 k-mesh): from 6 s (bands at 6 k-points) to 11 s (bands at 67 k-points) on 4 vCPUs, summing to 34 s.", "BoltzTraP2, band interpolation and Boltzmann transport (3 atoms, 14 bands, 144 irreducible k-points): 24 s on 4 vCPUs (AMD EPYC).", "BoltzTraP2, band interpolation and search for valleys (3 atoms, 14 bands, 144 irreducible k-points): 32 s on 4 vCPUs (AMD EPYC).", "Together these used 6.0 vCPU-minutes."]}}